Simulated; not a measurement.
{"series": "Core levels of the products of the adsorption of Ru(dmbd)(CO)3 on the close-packed faces of bare metals", "what_changes": "the metal", "about": "These values are gathered from the members' own records, and the series may have further members that aren't given here. A pair of members is compared in the methods that have both. The methods disagree on it if two put it in opposite orders, each by more than any stated margin, and it's otherwise too close to tell if one is within that margin. Signs are counted likewise. A percentage is null where the mean size is within the margin. Agreement between methods doesn't show that they're right.", "quantities": [{"quantity": "Ru 3d5/2 binding energy from the Fermi level, in eV", "methods_and_checks": ["Plane-wave PAW DFT in VASP 6.6.1, as the difference of total energies with and without a core hole, corrected on a surface for the hole's periodic images. Each functional takes the same structure, which r²SCAN+rVV10 in our DFT code relaxed, mostly from a learned potential's proposal. Each element's binding energies are tied to one measured line, so the functionals' agreement on their size shows little, and it's their changes between members that test them. The runs have a frozen core, and on our test molecules r²SCAN's 2p shifts of Al, Si, P and S were on average 6 to 7% larger than all-electron PySCF's, by up to 0.6 eV, and some metals' were off by as large a share or more. A small shift whose initial- and final-state parts nearly cancel can be off by a larger one. A member with unlike atoms of an element gives the sort that its note names. Unless the quantity names an element, that atom can be of another element from one member to the next, as the one that binds comes first. Outside metals each face has its own zero, its vacuum level, so a change of binding energy between faces includes that of their potentials, and spectra wouldn't show it as it stands. Members can differ in their site and coverage, and their own records have the known errors."], "members": [{"member": "bare Mo(110)", "note": "3d5/2 of Ru in C8H10O2Ru, bonded to 6 C, and to 2 Mo of the surface; its sort is unchecked against measurements", "r²SCAN": 280.41, "RPBE": 280.37, "PBEsol": 280.32}, {"member": "bare Ru(0001)", "note": "3d5/2 of Ru in C9H10O3Ru, bonded to 4 C and O, and to 2 Ru of the surface; its sort is unchecked against measurements", "r²SCAN": 280.25, "RPBE": 280.21, "PBEsol": 280.16}, {"member": "bare W(110)", "note": "3d5/2 of Ru in C8H10O2Ru, bonded to 6 C, and to 2 W of the surface; its sort is unchecked against measurements", "r²SCAN": 280.4, "RPBE": 280.36, "PBEsol": 280.3}], "agreement": {"margin": 0.1, "all methods": {"on_each_member's_sign": {"agree": 3, "disagree": 0}, "on_each_pair's_order": {"agree": 2, "disagree": 0, "too_close_to_tell": 1}}, "RPBE against r²SCAN": {"on_each_member's_sign": {"agree": 3, "disagree": 0}, "on_each_pair's_order": {"agree": 2, "disagree": 0, "too_close_to_tell": 1}, "mean_difference": -0.04, "mean_absolute_difference_as_percent_of_the_mean_size": 0.0, "mean_absolute_difference_in_changes_between_members_as_percent_of_their_mean_size": 0.0}, "PBEsol against r²SCAN": {"on_each_member's_sign": {"agree": 3, "disagree": 0}, "on_each_pair's_order": {"agree": 2, "disagree": 0, "too_close_to_tell": 1}, "mean_difference": -0.0933, "mean_absolute_difference_as_percent_of_the_mean_size": 0.0, "mean_absolute_difference_in_changes_between_members_as_percent_of_their_mean_size": 6.2}}}, {"quantity": "shift from free Ru(dmbd)(CO)3's Ru bonded to 7 C, in eV", "methods_and_checks": ["Plane-wave PAW DFT in VASP 6.6.1, as the difference of total energies with and without a core hole, corrected on a surface for the hole's periodic images. Each functional takes the same structure, which r²SCAN+rVV10 in our DFT code relaxed, mostly from a learned potential's proposal. Each element's binding energies are tied to one measured line, so the functionals' agreement on their size shows little, and it's their changes between members that test them. The runs have a frozen core, and on our test molecules r²SCAN's 2p shifts of Al, Si, P and S were on average 6 to 7% larger than all-electron PySCF's, by up to 0.6 eV, and some metals' were off by as large a share or more. A small shift whose initial- and final-state parts nearly cancel can be off by a larger one. A member with unlike atoms of an element gives the sort that its note names. Unless the quantity names an element, that atom can be of another element from one member to the next, as the one that binds comes first. Outside metals each face has its own zero, its vacuum level, so a change of binding energy between faces includes that of their potentials, and spectra wouldn't show it as it stands. Members can differ in their site and coverage, and their own records have the known errors."], "members": [{"member": "bare Mo(110)", "note": "3d5/2 of Ru in C8H10O2Ru, bonded to 6 C, and to 2 Mo of the surface; counted from free Ru(dmbd)(CO)3's Ru bonded to 7 C; its sort is unchecked against measurements", "r²SCAN": -2.36, "RPBE": -2.39, "PBEsol": -2.16}, {"member": "bare Ru(0001)", "note": "3d5/2 of Ru in C9H10O3Ru, bonded to 4 C and O, and to 2 Ru of the surface; counted from free Ru(dmbd)(CO)3's Ru bonded to 7 C; its sort is unchecked against measurements", "r²SCAN": -2.1, "RPBE": -2.13, "PBEsol": -1.88}, {"member": "bare W(110)", "note": "3d5/2 of Ru in C8H10O2Ru, bonded to 6 C, and to 2 W of the surface; counted from free Ru(dmbd)(CO)3's Ru bonded to 7 C; its sort is unchecked against measurements", "r²SCAN": -2.09, "RPBE": -2.17, "PBEsol": -2.0}], "agreement": {"margin": 0.1, "all methods": {"on_each_member's_sign": {"agree": 3, "disagree": 0}, "on_each_pair's_order": {"agree": 2, "disagree": 0, "too_close_to_tell": 1}}, "RPBE against r²SCAN": {"on_each_member's_sign": {"agree": 3, "disagree": 0}, "on_each_pair's_order": {"agree": 2, "disagree": 0, "too_close_to_tell": 1}, "mean_difference": -0.0467, "mean_absolute_difference_as_percent_of_the_mean_size": 2.1, "mean_absolute_difference_in_changes_between_members_as_percent_of_their_mean_size": 18.5}, "PBEsol against r²SCAN": {"on_each_member's_sign": {"agree": 3, "disagree": 0}, "on_each_pair's_order": {"agree": 2, "disagree": 0, "too_close_to_tell": 1}, "mean_difference": 0.17, "mean_absolute_difference_as_percent_of_the_mean_size": 7.8, "mean_absolute_difference_in_changes_between_members_as_percent_of_their_mean_size": 48.1}}}, {"quantity": "O 1s binding energy from the Fermi level, in eV", "methods_and_checks": ["Plane-wave PAW DFT in VASP 6.6.1, as the difference of total energies with and without a core hole, corrected on a surface for the hole's periodic images. Each functional takes the same structure, which r²SCAN+rVV10 in our DFT code relaxed, mostly from a learned potential's proposal. Each element's binding energies are tied to one measured line, so the functionals' agreement on their size shows little, and it's their changes between members that test them. The runs have a frozen core, and on our test molecules r²SCAN's 2p shifts of Al, Si, P and S were on average 6 to 7% larger than all-electron PySCF's, by up to 0.6 eV, and some metals' were off by as large a share or more. A small shift whose initial- and final-state parts nearly cancel can be off by a larger one. A member with unlike atoms of an element gives the sort that its note names. Unless the quantity names an element, that atom can be of another element from one member to the next, as the one that binds comes first. Outside metals each face has its own zero, its vacuum level, so a change of binding energy between faces includes that of their potentials, and spectra wouldn't show it as it stands. Members can differ in their site and coverage, and their own records have the known errors."], "members": [{"member": "bare Mo(110)", "note": "1s of O in C8H10O2Ru, bonded to C, and to 2 Mo of the surface; its sort is unchecked against measurements", "r²SCAN": 531.22, "RPBE": 531.25, "PBEsol": 531.44}, {"member": "bare Ru(0001)", "note": "1s of O in C9H10O3Ru, bonded to C, and to Ru of the surface; its sort is unchecked against measurements", "r²SCAN": 530.59, "RPBE": 530.62, "PBEsol": 530.76}, {"member": "bare W(110)", "note": "1s of O in C8H10O2Ru, bonded to C, and to 2 W of the surface; its sort is unchecked against measurements", "r²SCAN": 531.24, "RPBE": 531.3, "PBEsol": 531.49}], "agreement": {"margin": 0.1, "all methods": {"on_each_member's_sign": {"agree": 3, "disagree": 0}, "on_each_pair's_order": {"agree": 2, "disagree": 0, "too_close_to_tell": 1}}, "RPBE against r²SCAN": {"on_each_member's_sign": {"agree": 3, "disagree": 0}, "on_each_pair's_order": {"agree": 2, "disagree": 0, "too_close_to_tell": 1}, "mean_difference": 0.04, "mean_absolute_difference_as_percent_of_the_mean_size": 0.0, "mean_absolute_difference_in_changes_between_members_as_percent_of_their_mean_size": 4.6}, "PBEsol against r²SCAN": {"on_each_member's_sign": {"agree": 3, "disagree": 0}, "on_each_pair's_order": {"agree": 2, "disagree": 0, "too_close_to_tell": 1}, "mean_difference": 0.213, "mean_absolute_difference_as_percent_of_the_mean_size": 0.0, "mean_absolute_difference_in_changes_between_members_as_percent_of_their_mean_size": 12.3}}}, {"quantity": "shift from free Ru(dmbd)(CO)3's O bonded to C, in eV", "methods_and_checks": ["Plane-wave PAW DFT in VASP 6.6.1, as the difference of total energies with and without a core hole, corrected on a surface for the hole's periodic images. Each functional takes the same structure, which r²SCAN+rVV10 in our DFT code relaxed, mostly from a learned potential's proposal. Each element's binding energies are tied to one measured line, so the functionals' agreement on their size shows little, and it's their changes between members that test them. The runs have a frozen core, and on our test molecules r²SCAN's 2p shifts of Al, Si, P and S were on average 6 to 7% larger than all-electron PySCF's, by up to 0.6 eV, and some metals' were off by as large a share or more. A small shift whose initial- and final-state parts nearly cancel can be off by a larger one. A member with unlike atoms of an element gives the sort that its note names. Unless the quantity names an element, that atom can be of another element from one member to the next, as the one that binds comes first. Outside metals each face has its own zero, its vacuum level, so a change of binding energy between faces includes that of their potentials, and spectra wouldn't show it as it stands. Members can differ in their site and coverage, and their own records have the known errors."], "members": [{"member": "bare Mo(110)", "note": "1s of O in C8H10O2Ru, bonded to C, and to 2 Mo of the surface; counted from free Ru(dmbd)(CO)3's O bonded to C; its sort is unchecked against measurements", "r²SCAN": -3.31, "RPBE": -3.28, "PBEsol": -3.0}, {"member": "bare Ru(0001)", "note": "1s of O in C9H10O3Ru, bonded to C, and to Ru of the surface; counted from free Ru(dmbd)(CO)3's O bonded to C; its sort is unchecked against measurements", "r²SCAN": -3.52, "RPBE": -3.5, "PBEsol": -3.25}, {"member": "bare W(110)", "note": "1s of O in C8H10O2Ru, bonded to C, and to 2 W of the surface; counted from free Ru(dmbd)(CO)3's O bonded to C; its sort is unchecked against measurements", "r²SCAN": -3.01, "RPBE": -3.0, "PBEsol": -2.78}], "agreement": {"margin": 0.1, "all methods": {"on_each_member's_sign": {"agree": 3, "disagree": 0}, "on_each_pair's_order": {"agree": 3, "disagree": 0}}, "RPBE against r²SCAN": {"on_each_member's_sign": {"agree": 3, "disagree": 0}, "on_each_pair's_order": {"agree": 3, "disagree": 0}, "mean_difference": 0.02, "mean_absolute_difference_as_percent_of_the_mean_size": 0.6, "mean_absolute_difference_in_changes_between_members_as_percent_of_their_mean_size": 3.9}, "PBEsol against r²SCAN": {"on_each_member's_sign": {"agree": 3, "disagree": 0}, "on_each_pair's_order": {"agree": 3, "disagree": 0}, "mean_difference": 0.27, "mean_absolute_difference_as_percent_of_the_mean_size": 8.2, "mean_absolute_difference_in_changes_between_members_as_percent_of_their_mean_size": 15.7}}}, {"quantity": "C 1s binding energy from the Fermi level, in eV", "methods_and_checks": ["Plane-wave PAW DFT in VASP 6.6.1, as the difference of total energies with and without a core hole, corrected on a surface for the hole's periodic images. Each functional takes the same structure, which r²SCAN+rVV10 in our DFT code relaxed, mostly from a learned potential's proposal. Each element's binding energies are tied to one measured line, so the functionals' agreement on their size shows little, and it's their changes between members that test them. The runs have a frozen core, and on our test molecules r²SCAN's 2p shifts of Al, Si, P and S were on average 6 to 7% larger than all-electron PySCF's, by up to 0.6 eV, and some metals' were off by as large a share or more. A small shift whose initial- and final-state parts nearly cancel can be off by a larger one. A member with unlike atoms of an element gives the sort that its note names. Unless the quantity names an element, that atom can be of another element from one member to the next, as the one that binds comes first. Outside metals each face has its own zero, its vacuum level, so a change of binding energy between faces includes that of their potentials, and spectra wouldn't show it as it stands. Members can differ in their site and coverage, and their own records have the known errors."], "members": [{"member": "bare Mo(110)", "note": "1s of C in C8H10O2Ru, bonded to O and Ru, and to 3 Mo of the surface; its sort is unchecked against measurements", "r²SCAN": 284.49, "RPBE": 284.56, "PBEsol": 284.77}, {"member": "bare Ru(0001)", "note": "1s of C in C9H10O3Ru, bonded to O, and to 3 Ru of the surface; its sort is unchecked against measurements", "r²SCAN": 284.79, "RPBE": 284.8, "PBEsol": 284.99}, {"member": "bare W(110)", "note": "1s of C in C8H10O2Ru, bonded to O and Ru, and to 3 W of the surface; the mean of 1 at 284.37 and 1 at 284.84 in r²SCAN; its sort is unchecked against measurements", "r²SCAN": 284.61, "RPBE": 284.66, "PBEsol": 284.88}], "agreement": {"margin": 0.1, "all methods": {"on_each_member's_sign": {"agree": 3, "disagree": 0}, "on_each_pair's_order": {"agree": 2, "disagree": 0, "too_close_to_tell": 1}}, "RPBE against r²SCAN": {"on_each_member's_sign": {"agree": 3, "disagree": 0}, "on_each_pair's_order": {"agree": 2, "disagree": 0, "too_close_to_tell": 1}, "mean_difference": 0.0433, "mean_absolute_difference_as_percent_of_the_mean_size": 0.0, "mean_absolute_difference_in_changes_between_members_as_percent_of_their_mean_size": 20.0}, "PBEsol against r²SCAN": {"on_each_member's_sign": {"agree": 3, "disagree": 0}, "on_each_pair's_order": {"agree": 3, "disagree": 0}, "mean_difference": 0.25, "mean_absolute_difference_as_percent_of_the_mean_size": 0.1, "mean_absolute_difference_in_changes_between_members_as_percent_of_their_mean_size": 26.7}}}, {"quantity": "shift from free Ru(dmbd)(CO)3's C bonded to O and Ru, in eV", "methods_and_checks": ["Plane-wave PAW DFT in VASP 6.6.1, as the difference of total energies with and without a core hole, corrected on a surface for the hole's periodic images. Each functional takes the same structure, which r²SCAN+rVV10 in our DFT code relaxed, mostly from a learned potential's proposal. Each element's binding energies are tied to one measured line, so the functionals' agreement on their size shows little, and it's their changes between members that test them. The runs have a frozen core, and on our test molecules r²SCAN's 2p shifts of Al, Si, P and S were on average 6 to 7% larger than all-electron PySCF's, by up to 0.6 eV, and some metals' were off by as large a share or more. A small shift whose initial- and final-state parts nearly cancel can be off by a larger one. A member with unlike atoms of an element gives the sort that its note names. Unless the quantity names an element, that atom can be of another element from one member to the next, as the one that binds comes first. Outside metals each face has its own zero, its vacuum level, so a change of binding energy between faces includes that of their potentials, and spectra wouldn't show it as it stands. Members can differ in their site and coverage, and their own records have the known errors."], "members": [{"member": "bare Mo(110)", "note": "1s of C in C8H10O2Ru, bonded to O and Ru, and to 3 Mo of the surface; counted from free Ru(dmbd)(CO)3's C bonded to O and Ru; its sort is unchecked against measurements", "r²SCAN": -3.89, "RPBE": -3.7, "PBEsol": -3.49}, {"member": "bare Ru(0001)", "note": "1s of C in C9H10O3Ru, bonded to O, and to 3 Ru of the surface; counted from free Ru(dmbd)(CO)3's C bonded to O and Ru; its sort is unchecked against measurements", "r²SCAN": -3.17, "RPBE": -3.03, "PBEsol": -2.83}, {"member": "bare W(110)", "note": "1s of C in C8H10O2Ru, bonded to O and Ru, and to 3 W of the surface; the mean of 1 at -3.72 and 1 at -3.25 in r²SCAN; counted from free Ru(dmbd)(CO)3's C bonded to O and Ru; its sort is unchecked against measurements", "r²SCAN": -3.49, "RPBE": -3.35, "PBEsol": -3.21}], "agreement": {"margin": 0.1, "all methods": {"on_each_member's_sign": {"agree": 3, "disagree": 0}, "on_each_pair's_order": {"agree": 3, "disagree": 0}}, "RPBE against r²SCAN": {"on_each_member's_sign": {"agree": 3, "disagree": 0}, "on_each_pair's_order": {"agree": 3, "disagree": 0}, "mean_difference": 0.157, "mean_absolute_difference_as_percent_of_the_mean_size": 4.5, "mean_absolute_difference_in_changes_between_members_as_percent_of_their_mean_size": 6.9}, "PBEsol against r²SCAN": {"on_each_member's_sign": {"agree": 3, "disagree": 0}, "on_each_pair's_order": {"agree": 3, "disagree": 0}, "mean_difference": 0.34, "mean_absolute_difference_as_percent_of_the_mean_size": 9.7, "mean_absolute_difference_in_changes_between_members_as_percent_of_their_mean_size": 16.7}}}, {"quantity": "shift from free Ru(dmbd)(CO)3's C bonded to 2 H, C and Ru, in eV", "methods_and_checks": ["Plane-wave PAW DFT in VASP 6.6.1, as the difference of total energies with and without a core hole, corrected on a surface for the hole's periodic images. Each functional takes the same structure, which r²SCAN+rVV10 in our DFT code relaxed, mostly from a learned potential's proposal. Each element's binding energies are tied to one measured line, so the functionals' agreement on their size shows little, and it's their changes between members that test them. The runs have a frozen core, and on our test molecules r²SCAN's 2p shifts of Al, Si, P and S were on average 6 to 7% larger than all-electron PySCF's, by up to 0.6 eV, and some metals' were off by as large a share or more. A small shift whose initial- and final-state parts nearly cancel can be off by a larger one. A member with unlike atoms of an element gives the sort that its note names. Unless the quantity names an element, that atom can be of another element from one member to the next, as the one that binds comes first. Outside metals each face has its own zero, its vacuum level, so a change of binding energy between faces includes that of their potentials, and spectra wouldn't show it as it stands. Members can differ in their site and coverage, and their own records have the known errors."], "members": [{"member": "bare Mo(110)", "note": "1s of C in C8H10O2Ru, bonded to 2 H, C and Ru; counted from free Ru(dmbd)(CO)3's C bonded to 2 H, C and Ru; its sort is unchecked against measurements", "r²SCAN": -1.51, "RPBE": -1.6, "PBEsol": -1.43}, {"member": "bare Ru(0001)", "note": "1s of C in C9H10O3Ru, bonded to 2 H and C, and to 3 Ru of the surface; counted from free Ru(dmbd)(CO)3's C bonded to 2 H, C and Ru; its sort is unchecked against measurements", "r²SCAN": -0.11, "RPBE": -0.21, "PBEsol": -0.01}, {"member": "bare W(110)", "note": "1s of C in C8H10O2Ru, bonded to 2 H, C and Ru; counted from free Ru(dmbd)(CO)3's C bonded to 2 H, C and Ru; its own record has a doubt; its sort is unchecked against measurements", "r²SCAN": -1.2, "RPBE": -1.3, "PBEsol": -1.2}], "agreement": {"margin": 0.1, "all methods": {"on_each_member's_sign": {"agree": 2, "disagree": 0, "too_close_to_tell": 1}, "on_each_pair's_order": {"agree": 3, "disagree": 0}}, "RPBE against r²SCAN": {"on_each_member's_sign": {"agree": 3, "disagree": 0}, "on_each_pair's_order": {"agree": 3, "disagree": 0}, "mean_difference": -0.0967, "mean_absolute_difference_as_percent_of_the_mean_size": 10.3, "mean_absolute_difference_in_changes_between_members_as_percent_of_their_mean_size": 0.7}, "PBEsol against r²SCAN": {"on_each_member's_sign": {"agree": 2, "disagree": 0, "too_close_to_tell": 1}, "on_each_pair's_order": {"agree": 3, "disagree": 0}, "mean_difference": 0.06, "mean_absolute_difference_as_percent_of_the_mean_size": 6.4, "mean_absolute_difference_in_changes_between_members_as_percent_of_their_mean_size": 7.1}}}, {"quantity": "shift from free Ru(dmbd)(CO)3's C bonded to 3 C and Ru, in eV", "methods_and_checks": ["Plane-wave PAW DFT in VASP 6.6.1, as the difference of total energies with and without a core hole, corrected on a surface for the hole's periodic images. Each functional takes the same structure, which r²SCAN+rVV10 in our DFT code relaxed, mostly from a learned potential's proposal. Each element's binding energies are tied to one measured line, so the functionals' agreement on their size shows little, and it's their changes between members that test them. The runs have a frozen core, and on our test molecules r²SCAN's 2p shifts of Al, Si, P and S were on average 6 to 7% larger than all-electron PySCF's, by up to 0.6 eV, and some metals' were off by as large a share or more. A small shift whose initial- and final-state parts nearly cancel can be off by a larger one. A member with unlike atoms of an element gives the sort that its note names. Unless the quantity names an element, that atom can be of another element from one member to the next, as the one that binds comes first. Outside metals each face has its own zero, its vacuum level, so a change of binding energy between faces includes that of their potentials, and spectra wouldn't show it as it stands. Members can differ in their site and coverage, and their own records have the known errors."], "members": [{"member": "bare Mo(110)", "note": "1s of C in C8H10O2Ru, bonded to 3 C and Ru; counted from free Ru(dmbd)(CO)3's C bonded to 3 C and Ru; its own record has a doubt; its sort is unchecked against measurements", "r²SCAN": -1.65, "RPBE": -1.72, "PBEsol": -1.54}, {"member": "bare Ru(0001)", "note": "1s of C in C9H10O3Ru, bonded to 3 C, and to Ru of the surface; counted from free Ru(dmbd)(CO)3's C bonded to 3 C and Ru; its sort is unchecked against measurements", "r²SCAN": -1.62, "RPBE": -1.67, "PBEsol": -1.44}, {"member": "bare W(110)", "note": "1s of C in C8H10O2Ru, bonded to 3 C and Ru; counted from free Ru(dmbd)(CO)3's C bonded to 3 C and Ru; its own record has a doubt; its sort is unchecked against measurements", "r²SCAN": -1.34, "RPBE": -1.44, "PBEsol": -1.34}], "agreement": {"margin": 0.1, "all methods": {"on_each_member's_sign": {"agree": 3, "disagree": 0}, "on_each_pair's_order": {"agree": 1, "disagree": 0, "too_close_to_tell": 2}}, "RPBE against r²SCAN": {"on_each_member's_sign": {"agree": 3, "disagree": 0}, "on_each_pair's_order": {"agree": 2, "disagree": 0, "too_close_to_tell": 1}, "mean_difference": -0.0733, "mean_absolute_difference_as_percent_of_the_mean_size": 4.8, "mean_absolute_difference_in_changes_between_members_as_percent_of_their_mean_size": 16.1}, "PBEsol against r²SCAN": {"on_each_member's_sign": {"agree": 3, "disagree": 0}, "on_each_pair's_order": {"agree": 1, "disagree": 0, "too_close_to_tell": 2}, "mean_difference": 0.0967, "mean_absolute_difference_as_percent_of_the_mean_size": 6.3, "mean_absolute_difference_in_changes_between_members_as_percent_of_their_mean_size": 58.1}}}, {"quantity": "shift from the substrate's own line, of a surface atom that the species has changed, in eV", "methods_and_checks": ["Plane-wave PAW DFT in VASP 6.6.1, as the difference of total energies with and without a core hole, corrected on a surface for the hole's periodic images. Each functional takes the same structure, which r²SCAN+rVV10 in our DFT code relaxed, mostly from a learned potential's proposal. Each element's binding energies are tied to one measured line, so the functionals' agreement on their size shows little, and it's their changes between members that test them. The runs have a frozen core, and on our test molecules r²SCAN's 2p shifts of Al, Si, P and S were on average 6 to 7% larger than all-electron PySCF's, by up to 0.6 eV, and some metals' were off by as large a share or more. A small shift whose initial- and final-state parts nearly cancel can be off by a larger one. A member with unlike atoms of an element gives the sort that its note names. Unless the quantity names an element, that atom can be of another element from one member to the next, as the one that binds comes first. Outside metals each face has its own zero, its vacuum level, so a change of binding energy between faces includes that of their potentials, and spectra wouldn't show it as it stands. Members can differ in their site and coverage, and their own records have the known errors."], "members": [{"member": "bare Mo(110)", "note": "3d5/2 of surface Mo bonded to 10 Mo, and to 2 C of the species; its sort is unchecked against measurements", "r²SCAN": -0.23, "RPBE": -0.24, "PBEsol": -0.26}, {"member": "bare Ru(0001)", "note": "3d5/2 of surface Ru bonded to 9 Ru, and to C and Ru of the species; its sort is unchecked against measurements", "r²SCAN": -0.3, "RPBE": -0.28, "PBEsol": -0.28}, {"member": "bare W(110)", "note": "4f7/2 of surface W bonded to 10 W, and to 2 C of the species; its sort is unchecked against measurements", "r²SCAN": -0.17, "RPBE": -0.16, "PBEsol": -0.17}], "agreement": {"margin": 0.1, "all methods": {"on_each_member's_sign": {"agree": 3, "disagree": 0}, "on_each_pair's_order": {"agree": 1, "disagree": 0, "too_close_to_tell": 2}}, "RPBE against r²SCAN": {"on_each_member's_sign": {"agree": 3, "disagree": 0}, "on_each_pair's_order": {"agree": 1, "disagree": 0, "too_close_to_tell": 2}, "mean_difference": 0.00667, "mean_absolute_difference_as_percent_of_the_mean_size": 5.7, "mean_absolute_difference_in_changes_between_members_as_percent_of_their_mean_size": null}, "PBEsol against r²SCAN": {"on_each_member's_sign": {"agree": 3, "disagree": 0}, "on_each_pair's_order": {"agree": 1, "disagree": 0, "too_close_to_tell": 2}, "mean_difference": -0.00333, "mean_absolute_difference_as_percent_of_the_mean_size": 7.1, "mean_absolute_difference_in_changes_between_members_as_percent_of_their_mean_size": null}}}]}